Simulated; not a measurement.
{"formula": "YIrSbO", "space_group": "P4/nmm", "property": "relaxed structure and formation energy", "method": {"name": "r²SCAN", "program": "our DFT code", "known_error": "On compounds other than oxides and halides in our tests, it missed measured formation enthalpies by 0.06 eV per atom and volumes by 1.6% on average. Its competing phases and elements may have used any of our builds. Put on one zero, their energies agreed within 0.13 meV per atom in nine of ten, but about one magnetic run in fifty ended in another state."}, "notes": ["The values with spin–orbit coupling rest on a further run, with no atom moved. All the others leave it out. In our tests on six compounds, our DFT code and VASP differed by 0.01 eV per atom on average in the coupling's effect on the formation energy.", "The hull is built from a list of measured and predicted phases of these elements, in the same method. Most of those were relaxed by a learned potential and then loosely by DFT, which in a few left the potential's cell as it was.", "In our tests the cohesive energies of 22 transition metals missed by 0.4 eV per atom on average, and a compound carries its elements' errors in proportion.", "The states at the Fermi level are averaged over about 0.1 eV.", "Our list of phases has no other structure of this formula, so none was compared."], "structure": {"origin_choice": 2, "cell": {"a": 4.107, "c": 8.704}, "sites": [["Y", "2c", 0.25, 0.25, 0.3844], ["Ir", "2a", 0.75, 0.25, 0], ["Sb", "2c", 0.25, 0.25, 0.8181], ["O", "2b", 0.75, 0.25, 0.5]], "relaxed_in": "r²SCAN", "before_relaxation": {"source": "a guess, made by putting other elements into a known structure and scaling its cell", "space_group": "P4/nmm", "origin_choice": 2, "cell": {"a": 4.07, "c": 8.726}, "sites": [["Y", "2c", 0.25, 0.25, 0.3556], ["Ir", "2a", 0.75, 0.25, 0], ["Sb", "2c", 0.25, 0.25, 0.8514], ["O", "2b", 0.75, 0.25, 0.5]]}}, "values": {"formation_energy_eV_per_atom": -1.834, "energy_above_hull_meV_per_atom": 154, "cohesive_energy_eV_per_atom": 5.99, "band_gap_eV": 0.0, "states_at_fermi_level_per_eV_per_atom": 0.31, "unenhanced_sommerfeld_coefficient_mJ_per_K2_per_mol_of_atoms": 0.73, "density_g_per_cm3": 9.47, "volume_Å3_per_atom": 18.36, "magnetic_order": "none", "formation_energy_with_spin_orbit_eV_per_atom": -1.819, "band_gap_with_spin_orbit_eV": 0.0, "states_at_fermi_level_with_spin_orbit_per_eV_per_atom": 0.31, "dimensions_of_bonding": 3, "is_polar": false, "nearest_neighbours_Å": {"Y–O": 2.29, "Ir–Sb": 2.59}, "neighbours": {"Y": "4 O at 2.29 Å, 4 Sb at 3.40 Å and 4 Y at 3.53 Å [1 more Sb at 3.77 Å]", "Ir": "4 Sb at 2.59 Å and 4 Ir at 2.90 Å", "Sb": "4 Ir at 2.59 Å and 4 Y at 3.40 Å [1 more Y at 3.77 Å]", "O": "4 Y at 2.29 Å"}, "shortest_distances_of_other_pairs_Å": {"Y–Ir": 3.93}, "lowest_mixture_of_other_formulas": [{"formula": "Y2O3", "space_group": "Ia-3", "share_of_atoms": 0.417, "formation_energy_eV_per_atom": -3.871, "structure_is_from": "the Materials Project"}, {"formula": "IrSb2", "space_group": "P2_1/c", "share_of_atoms": 0.333, "formation_energy_eV_per_atom": -0.434, "structure_is_from": "the Materials Project"}, {"formula": "YIr2", "space_group": "Fd-3m", "share_of_atoms": 0.167, "formation_energy_eV_per_atom": -0.872, "structure_is_from": "the Materials Project"}, {"formula": "YIrSb", "space_group": "Pnma", "share_of_atoms": 0.083, "formation_energy_eV_per_atom": -1.015, "structure_is_by_analogy": true}], "energy_above_that_mixture_meV_per_atom": 154}, "notes_on_the_results": {"notes": ["DFT reaches this structure both by itself and after a learned potential has taken the relaxation's first steps. No distortion of lower symmetry was looked for, except any that an order of spins or orbitals brings, so the crystal may be unstable against one.", "Through its 4 O, Y shares edges with 4 Y, and corners with 4 Y (Y–O–Y 128°). That count leaves out Ir and Sb.", "The formation energy is relative to hcp Y (ferromagnetic in r²SCAN, unlike the real metal; the moments lower that metal by about 40 meV per Y atom), fcc Ir, rhombohedral Sb and O₂ molecules.", "No lower state came from starting with parallel spins."]}, "run_times": {"relaxation_and_ground_state": ["The learned potential PET-MAD, first guess at the structure, which DFT may not use (8 atoms): 13 s on 4 vCPUs (AMD EPYC).", "Our DFT code, r²SCAN single point, 6 runs (8 atoms): from 10 s (216 k-points, spin-polarised, light settings) to 22 s (576 k-points) on 4 vCPUs (Intel Xeon), summing to 95 s.", "Our DFT code, r²SCAN relaxation, 2 runs (8 atoms, 6 steps): 16 s (100 k-points) and 24 s (294 k-points) on 4 vCPUs (Intel Xeon).", "Our DFT code, r²SCAN single point with band energies (8 atoms, 294 k-points, bands at 160 k-points): 22 s on 4 vCPUs (Intel Xeon).", "Our DFT code, r²SCAN single point with density of states (8 atoms, 128 k-points, 1,024-point k-mesh for the density of states): 9 s on 4 vCPUs (Intel Xeon).", "Our DFT code, r²SCAN+SOC single point with density of states (8 atoms, 128 k-points, 1,024-point k-mesh for the density of states): 18 s on 16 vCPUs (Intel Xeon).", "Together these used 17 vCPU-minutes."]}}